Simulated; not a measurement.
{"formula": "Ag2Mo3O9(SeO3)", "space_group": "P2_1/c", "property": "Bader charges", "method": {"name": "r²SCAN, with Bader's analysis of the density", "program": "our DFT code", "known_error": "In our tests on over 100 crystals, our DFT code's and VASP's mean charges of an element differed by 0.01 e in the median, and by about 0.3 e at most, in perchlorates, where our DFT code's match a calculation with all the electrons."}, "notes": ["Sites are numbered by element in the order of the structure's list, and are given only where an element's atoms differ by 0.05 e or more.", "A Bader charge is not an oxidation state: in a salt it's usually smaller, and in an alloy it also counts how the atoms share the space.", "Our own script averages the atoms' charges, and gives any maximum of the density on a bond between two like atoms of a non-metal or metalloid to those atoms.", "The remaining notes are on the crystal's structure and ground state.", "r²SCAN puts Cu's and Ag's filled d levels too high, so such a compound's gap is typically 0.8 to 1.5 eV too narrow, and can close."], "values": {"mean_charges_e": {"Ag": 0.84, "Mo": 2.76, "Se": 2.11, "O": -1.01}, "charges_of_unlike_sites_e": {"Ag1": 0.81, "Ag2": 0.86, "O1": -1.14, "O2": -1.14, "O3": -1.16, "O4": -1.17, "O5": -1.15, "O6": -0.91, "O7": -1.13, "O8": -0.9, "O9": -0.87, "O10": -0.81, "O11": -0.86, "O12": -0.84}, "mean_basin_volumes_Å3": {"Ag": 18.0, "Mo": 9.5, "Se": 14.6, "O": 14.4}}, "structure": {"cell": {"a": 7.346, "b": 11.058, "c": 13.04, "beta": 108.07}, "sites": [["Ag", "4e", 0.2173, 0.1016, 0.3083], ["Ag", "4e", 0.2542, 0.0715, 0.8183], ["Mo", "4e", 0.2045, 0.2471, 0.0573], ["Mo", "4e", 0.2038, 0.582, 0.0717], ["Mo", "4e", 0.2126, 0.5826, 0.5598], ["Se", "4e", 0.1544, 0.693, 0.8088], ["O", "4e", 0.0728, 0.2316, 0.6891], ["O", "4e", 0.087, 0.5952, 0.7014], ["O", "4e", 0.1137, 0.0801, 0.0545], ["O", "4e", 0.1238, 0.7482, 0.5388], ["O", "4e", 0.1335, 0.0828, 0.533], ["O", "4e", 0.1288, 0.5828, 0.1858], ["O", "4e", 0.2177, 0.5873, 0.9095], ["O", "4e", 0.2688, 0.235, 0.9405], ["O", "4e", 0.2844, 0.575, 0.4466], ["O", "4e", 0.4158, 0.2447, 0.1567], ["O", "4e", 0.4268, 0.5815, 0.6599], ["O", "4e", 0.4457, 0.5836, 0.125]], "relaxed_in": "r²SCAN", "starting_structure": "a calculated one from the Materials Project"}, "ground_state": {"method": "r²SCAN", "program": "our DFT code", "energy_above_hull_meV_per_atom": 5, "magnetic_order": "none"}, "run_times": {"this_property": ["Our DFT code, r²SCAN single point with Bader charges (72 atoms, 40 k-points): 73 s on 16 vCPUs (AMD EPYC)."]}}